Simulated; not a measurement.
{"formula": "CaAg5F8", "space_group": "I-4", "property": "Bader charges", "method": {"name": "r²SCAN, with Bader's analysis of the density", "program": "our DFT code", "known_error": "In our tests on over 100 crystals, our DFT code's and VASP's mean charges of an element differed by 0.01 e in the median, and by about 0.3 e at most, in perchlorates, where our DFT code's match a calculation with all the electrons."}, "notes": ["Sites are numbered by element in the order of the structure's list, and are given only where an element's atoms differ by 0.05 e or more.", "A Bader charge is not an oxidation state: in a salt it's usually smaller, and in an alloy it also counts how the atoms share the space.", "Our own script averages the atoms' charges, and gives any maximum of the density on a bond between two like atoms of a non-metal or metalloid to those atoms.", "The remaining notes are on the crystal's structure and ground state.", "r²SCAN can choose the wrong magnetic order, or give one to a crystal that really has none."], "caution": "The crystal's structure or ground state is in some doubt; see the notes after the results.", "structure": {"cell": {"a": 6.947, "c": 7.835}, "sites": [["Ag", "2a", 0, 0, 0], ["Ag", "8g", 0.0818, 0.2582, 0.6423], ["Ca", "2c", 0, 0.5, 0.25], ["F", "8g", 0.0436, 0.3045, 0.9871], ["F", "8g", 0.0668, 0.1935, 0.3204]], "relaxed_in": "r²SCAN", "starting_structure": "a calculated one from the Alexandria database"}, "values": {"mean_charges_e": {"Ag": 0.86, "Ca": 1.68, "F": -0.74}, "charges_of_unlike_sites_e": {"Ag1": 1.16, "Ag2": 0.78, "F1": -0.71, "F2": -0.78}, "mean_basin_volumes_Å3": {"Ag": 16.5, "Ca": 10.9, "F": 12.0}}, "ground_state": {"method": "r²SCAN", "program": "our DFT code", "energy_above_hull_meV_per_atom": 20, "magnetic_order": "ferromagnetic", "kind_of_order_is_decided_in_this_method": false}, "notes_on_the_results": {"notes": ["The remaining notes are on the crystal's structure and ground state.", "The magnetic order is undecided, since the lowest states are too close to rank with confidence.", "Without a U, the gap in r²SCAN of a compound with moments on an open d shell can be several times too narrow."]}, "run_times": {"this_property": ["Our DFT code, r²SCAN single point with Bader charges (14 atoms, 192 k-points, spin-polarised): 26 s on 16 vCPUs (AMD EPYC)."]}}